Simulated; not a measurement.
{"formula": "Cr2AlC", "space_group": "P6_3/mmc", "property": "relaxed structure and ground state", "method": {"name": "HSEsol", "program": "dft", "in_general": "The crystal is relaxed with density functional theory in a plane-wave PAW code, using HSEsol, a hybrid of PBEsol with a quarter of exact exchange at short range, with spin. DFT starts from a learned potential's guess (PET-MAD or PET-OMat) where that lies near the starting structure, and from the starting structure too where the guess goes far. A few collinear magnetic orders are tried wherever a moment survives, and the relaxation keeps the starting symmetry unless such an order lowers it. All this is at 0 K, for perfectly ordered crystals, without zero-point energy, spin–orbit coupling, a Hubbard U or long-range dispersion forces. Here r²SCAN relaxes each crystal first and searches its magnetic orders. HSEsol then relaxes it again on a coarser k-mesh, and its energy is corrected to the usual mesh by the change that r²SCAN shows between the two. In HSE06, where we tested it, that leaves an error of about 2 meV per atom in an insulator, and up to 20 in a metal. Where both functionals give a crystal no moments and a gap of over 0.15 eV, and r²SCAN shows that the coarser mesh displaces its structure, that is corrected in the same way.", "caveats": ["In a magnetic alloy or element, HSEsol has several states of the d orbitals, and one of lower symmetry may lie below this one. In our tests in HSE06 one did in four of eight such metals, by 0.04 to 0.21 eV per atom. Opposed spins can themselves lower the symmetry and reach such a state, so the difference between the two orders may be off by as much.", "HSEsol keeps HSE06's screening length, which HSE06's authors chose partly by its agreement with 13 solids' measured band gaps."]}, "notes": ["In a magnetic alloy or element, HSEsol has several states of the d orbitals, and one of lower symmetry may lie below this one. In our tests in HSE06 one did in four of eight such metals, by 0.04 to 0.21 eV per atom. Opposed spins can themselves lower the symmetry and reach such a state, so the difference between the two orders may be off by as much.", "HSEsol began from r²SCAN's result, and ran on a coarser k-mesh. Its energy is corrected to the usual mesh by the change that r²SCAN shows between the two, which in a metal leaves it uncertain by 5 to 20 meV per atom."], "structure": {"cell": {"a": 2.841, "c": 12.776}, "sites": [["Cr", "4f", "1/3", "2/3", 0.5865], ["Al", "2c", "1/3", "2/3", 0.25], ["C", "2a", 0, 0, 0]], "relaxed_in": "HSEsol", "starting_structure": "a calculated one from the Materials Project", "before_relaxation": {"space_group": "P6_3/mmc", "cell": {"a": 2.825, "c": 12.601}, "sites": [["Cr", "4f", "1/3", "2/3", 0.5851], ["Al", "2c", "1/3", "2/3", 0.25], ["C", "2a", 0, 0, 0]]}}, "values": {"volume_Å3_per_atom": 11.16, "density_g_per_cm3": 5.32, "formation_energy_eV_per_atom": 0.049, "band_gap_eV": 0.0, "magnetic_order": "ferrimagnetic", "net_spin_moment_μB_per_formula_unit": 0.25, "largest_atomic_spin_moment_μB": 1.82}, "notes_on_the_results": {"notes": ["Relaxed Cr₂AlC: space group P6_3/mmc, 8 atoms in the primitive cell, 11.16 Å³ per atom, 5.32 g/cm³", "Neighbours: Cr has 3 C at 1.98 Å, 3 Al at 2.66 Å and 9 Cr (3 at 2.75 and 6 at 2.84 Å). Al has 6 Cr at 2.66 Å and 6 Al at 2.84 Å [anticuboctahedron]. C has 6 Cr at 1.98 Å [CCr₆ octahedron].", "Formation energy: 0.049 eV per atom, from antiferromagnetic bcc Cr (space group Im-3m), fcc Al (space group Fm-3m) and graphite (space group P6_3/mmc).", "Magnetism: ferrimagnetic, with a net moment of 0.25 μB per formula unit (μ₀M = 0.064 T). Spins are opposed in 2/3 of the Cr–Cr pairs at 2.75 Å and in 2/3 at 2.84 Å. The moments within atomic spheres, whose radii are about 0.4 of each atom's shortest bond and so grow with it, are Cr 1.82 and −1.59; Al ±0.03; C ±0.15 μB. r²SCAN searched the magnetic orders from 15 collinear starts, and its best with opposed spins was then relaxed in HSEsol, as were parallel spins. In HSEsol it lies 78 meV per Cr below them, give or take 40 on these k-meshes. In r²SCAN itself, the best order with opposed spins lies 75 meV per Cr below parallel spins.", "This state strains the crystal by up to 0.6% and shifts atoms by up to 0.06 Å, which is averaged out in the structure above.", "r²SCAN had relaxed the crystal to 11.27 Å³ per atom.", "Band gap (HSEsol): none, so it is a metal."]}, "run_times": {"this_calculation": ["r²SCAN single point, 20 runs: from 6 s (8 atoms, 432 k-points, light settings) to 41 s (16 atoms, 504 k-points, spin-polarised) on 4 vCPUs, summing to 6.0 min.", "r²SCAN single point (16 atoms, 504 k-points, spin-polarised): 25 s on 16 vCPUs (Intel Xeon).", "r²SCAN relaxation, 3 runs (spin-polarised, 6 steps): from 12 s (8 atoms, 507 k-points) to 60 s (8 atoms, 1,156 k-points) on 4 vCPUs (Intel Xeon), summing to 2.0 min.", "r²SCAN relaxation, 3 runs (spin-polarised): from 8 s (8 atoms, 507 k-points, 7 steps) to 18 s (16 atoms, 216 k-points, 10 steps) on 16 vCPUs, summing to 43 s.", "r²SCAN single point, 3 runs (8 atoms, 432 k-points, spin-polarised, light settings): 19 s to 2.5 min each on 4 vCPUs, summing to 4.0 min.", "HSEsol single point, 7 runs (spin-polarised): from 40 s (8 atoms, 200 k-points) to 9.7 min (16 atoms, 100 k-points) on 16 vCPUs (AMD EPYC), summing to 19 min.", "HSEsol relaxation, 2 runs (spin-polarised): 4.8 min (8 atoms, 200 k-points, 8 steps) and 28 min (16 atoms, 100 k-points, 5 steps) on 16 vCPUs (AMD EPYC).", "Together these used 15 vCPU-hours."]}}